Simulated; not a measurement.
{"formula": "K2Ni(SeO4)2·6H2O", "space_group": "P2_1/c", "property": "orbital make-up of the electronic states", "method": {"name": "r²SCAN+U (U = 2.4 eV on Ni), with Löwdin's projections of the states", "program": "our DFT code", "known_error": "In our tests on eleven compounds of Cr to Ni, VASP's U, which acts on other orbitals than our DFT code's, gave the d states 1 to 9 points more of the valence edge, in one made the lowest empty state another band's, and moved the d states' centre up by up to 0.4 eV and the anion's p down by up to 0.6 in the five where those were compared, while another choice of orbitals often changes a share by 10 to 60% of itself."}, "notes": ["Our DFT code projects the states on free atoms' orbitals, made orthogonal by Löwdin's method, and our own script averages over energy, so counts and shares are approximate.", "A shell's centre is the mean energy of the middle 80% of its filled states, over all its element's atoms, and its marks are the means around their 10% and 90% points. Its count includes its share of the bonds, so a formally empty shell has one too.", "What a shell has below the lowest energy that is counted, as in the 2s bands of N, O and F, is left out, so its count can be short.", "Energies are from the valence-band top, and states are counted down to −12 eV, or −17 for K 3p. A shell may have gaps between its marks, so its centre is a mean and needn't be a level. Weight in a distant band can pull a mark far out, and the centre too.", "The U lowers the filled states of the shell that it acts on and raises the empty ones, so these figures depend on its size.", "The shares of the highest filled and the lowest empty state are means over any states that are degenerate with them. Those within 0.3 eV can differ, since a flatter band nearby can outweigh that state.", "These states are calculated without spin–orbit coupling, which would split Se 4p.", "The remaining notes are on the crystal's structure and ground state.", "In our tests on oxides of divalent Mn or Ni, the gap in r²SCAN with a U was mostly too narrow, by up to 1.8 eV.", "r²SCAN+U can choose the wrong magnetic order, or give one to a crystal that really has none."], "caution": "Some of these results are doubtful; see the notes after them.", "values": {"filled_shells": {"K 3p": {"electrons_per_atom": 6.0, "centre_eV": -11.27, "lower_mark_eV": -11.3, "upper_mark_eV": -11.2}, "Ni 3d": {"electrons_per_atom": 8.2, "centre_eV": -1.77, "lower_mark_eV": -4.7, "upper_mark_eV": -0.4}, "H 1s": {"electrons_per_atom": 0.4, "centre_eV": -6.98, "lower_mark_eV": -8.0, "upper_mark_eV": -4.1}, "Se 4p": {"electrons_per_atom": 1.4, "centre_eV": -5.28, "lower_mark_eV": -6.4, "upper_mark_eV": -4.0}, "O 2p": {"electrons_per_atom": 5.0, "centre_eV": -2.99, "lower_mark_eV": -7.0, "upper_mark_eV": -0.8}}, "shares_within_0.3_eV_of_the_valence_band_top_percent": {"O 2p": 64, "Ni 3d": 32, "the rest": 3}, "shares_within_0.3_eV_of_the_conduction_band_bottom_percent": {"O 2p": 25, "H 1s": 7, "the rest": 68}, "shares_of_the_highest_filled_state_percent": {"O 2p": 68, "Ni 3d": 29, "the rest": 3}, "shares_of_the_lowest_empty_state_percent": {"O 2p": 21, "H 1s": 7, "the rest": 72}, "other_spins_edge_below_the_valence_band_top_eV": 0.31, "other_spins_edge_above_the_conduction_band_bottom_eV": 0.01, "top_and_bottom_have_opposite_spins": false}, "structure": {"cell": {"a": 6.252, "b": 12.3, "c": 9.102, "beta": 104.12}, "sites": [["K", "4e", 0.3408, 0.1616, 0.6394], ["Ni", "2a", 0, 0, 0], ["H", "4e", 0.0058, 0.1864, 0.8628], ["H", "4e", 0.0718, 0.5973, 0.7624], ["H", "4e", 0.095, 0.1217, 0.2489], ["H", "4e", 0.3147, 0.082, 0.2103], ["H", "4e", 0.3324, 0.6396, 0.5283], ["H", "4e", 0.3365, 0.5542, 0.401], ["Se", "4e", 0.2761, 0.6329, 0.0859], ["O", "4e", 0.033, 0.675, 0.1055], ["O", "4e", 0.0364, 0.1119, 0.8347], ["O", "4e", 0.1654, 0.1093, 0.1652], ["O", "4e", 0.2499, 0.5667, 0.926], ["O", "4e", 0.2957, 0.5638, 0.4978], ["O", "4e", 0.3928, 0.5517, 0.2267], ["O", "4e", 0.4409, 0.7383, 0.0889]], "relaxed_in": "r²SCAN+U (U = 2.4 eV on Ni)", "starting_structure": "a calculated one from the Materials Project"}, "ground_state": {"method": "r²SCAN+U", "program": "our DFT code", "energy_above_hull_meV_per_atom": 0, "magnetic_order": "ferromagnetic", "kind_of_order_is_decided_in_this_method": false}, "notes_on_the_results": {"notes": ["The highest energy at which K 3p holds most of the states is −11.19 eV, and the next band begins 1.35 eV above that.", "The rest of the states lies in shells that aren't named, such as most elements' outer s, or in no orbital, as between the atoms. At the conduction-band bottom it is so large that the named shells are a poor description. Most metals' empty p shells aren't projected on, so their neighbours' counts and shares take in part of that weight.", "The remaining notes are on the crystal's structure and ground state.", "The magnetic order is undecided, since the lowest states are too close to rank with confidence."]}, "run_times": {"this_property": ["Our DFT code, r²SCAN+U single point with density of states (62 atoms, 36 k-points, 315-point k-mesh for the density of states, spin-polarised): 5.8 min on 16 vCPUs (AMD EPYC)."]}}